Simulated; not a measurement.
{"material": "amorphous SiO₂/largely crystalline HfO₂ with an oxide layer of 50% Be and 50% Ga", "family": "dipole layers between amorphous silica and largely crystalline hafnia", "design": {"dopant": "Be", "codopant": "Ga", "share": 50}, "added_cations_1e14_per_cm2": {"Be": 3.63, "Ga": 3.63}, "method": "Learned potentials made this structure. NEP89 quenched the two films, and PET-MAD relaxed them, and then, with every mass set to 25 u, melted the middle of the stack at 5000 K, held it at 3200 K for 4.5 ps, cooled it to 1400 K in 9 ps and then to 100 K, and relaxed it. r²SCAN at 500 eV (PAW, Γ point, dipole correction) then relaxed it for up to 12 steps, towards 0.12 eV/Å. Atoms tagged 0 stayed where the potentials put them, and those tagged 2 moved as one body. The undoped stacks' and crystalline oxides' values were calculated beforehand in the DFT code, with the same PAW files. A threshold shift is the vacuum step of a blank, which is the same stack with a layer of HfO₂, less this stack's.", "check_against_measurements": "This method missed its check: for six elements, differences between mean shifts were 0.32 V off, where 0.25 was allowed and predicting no change gives 0.44. That supports a large change's direction, and not its size. The other quantities are unchecked. No measured shift was compared for Be. No measured shift was compared for Ga.", "limits": "There is no silicon channel, gate metal or fixed charge, and the layer was put at the interface by hand. The potentials have no explicit long-range electrostatics. PET-MAD's energies favour large dipoles more than r²SCAN's do, so it probably exaggerates differences between layers. The slab's free faces can set its gap. The melt's height is fixed by an assumed volume for each oxide, which the added thickness mostly repeats.", "note": "This is one small glass. Its step scatters from glass to glass by 0.6 to 1.2 V, depending on the layer, so only the mean of many is a prediction. A state's shares are as the DFT code divides it among the atoms, and another division would give other shares.", "zero_of_the_shifts": "The blank only adds HfO₂ to HfO₂, which should shift nothing, yet its vacuum step lies 0.26 ± 0.05 V from that of the stack with no layer, for an unknown cause. So the zero of these shifts is unsure by about that much, and those from the blank were mostly more negative than the measured ones.", "threshold_shift_of_all_cells_V": {"mean": 0.03, "standard_error": 0.076, "cells": 126, "mean_from_the_stack_with_no_layer": 0.293}, "r2SCAN": {"vacuum_step_hafnia_less_silica_eV": -2.301, "slab_gap_eV": 3.712, "highest_filled_state_shares": {"O": 0.95, "Si": 0.02, "Hf": 0.0, "Be": 0.0, "Ga": 0.02}, "lowest_empty_state_shares": {"O": 0.52, "Si": 0.0, "Hf": 0.47, "Be": 0.0, "Ga": 0.01}, "threshold_shift_V": 0.626, "largest_force_left_eV_per_angstrom": 0.056, "dopants": {"Be": {"effective_coordination_number": 3.43, "oxygen_bond_angstrom": 1.603, "share_of_its_oxygens_on_Si": 0.54, "share_of_its_oxygens_on_Hf": 0.62}, "Ga": {"effective_coordination_number": 3.88, "oxygen_bond_angstrom": 1.861, "share_of_its_oxygens_on_Si": 0.5, "share_of_its_oxygens_on_Hf": 0.44}}, "Si_O_Si_bridges": 40, "oxygens_on_one_Si": 16, "O_O_bonds": 0}, "structure_from_the_learned_potentials": {"cell_angstrom": [10.5, 10.5, 28.0], "elements": "O O O Si O O O Si Si Si O O O O Si O O O O O O O O O O Si Si O O O Si Si O Si O O Si O O O Si Si Si O Si O O Si O O O O O O O O Si O Si O O Si Si O Si O Si Si O Si O O O Hf O O Hf O O Hf O O O Hf O O Hf Hf Hf O O Hf Hf O O O Hf Hf O O O O O O O Hf O Hf Hf Hf O O O O O O O Hf O O Hf O O Hf O Hf O O O Hf Hf O Hf O O O O O O O O Hf Hf O O Be O O O O O Ga O Ga O Ga Be O Ga Be Be O", "tags": "100111011010110110000010100110101110001000001010011100100010110000110111221221111112122221112211212222122111121212221111221121111111212112222121111111111111111111", "positions_angstrom": [[8.576, 9.26, 14.839], [8.244, 7.063, 5.092], [1.873, 1.411, 6.911], [2.433, 5.044, 10.985], [2.728, 8.807, 11.937], [2.539, 6.351, 10.059], [1.326, 9.439, 7.18], [7.405, 5.959, 11.015], [9.772, 2.554, 9.609], [7.905, 9.722, 8.387], [5.466, 2.922, 12.761], [9.821, 8.393, 6.37], [8.544, 5.23, 11.819], [1.126, 5.273, 11.892], [4.308, 3.884, 6.3], [0.418, 10.044, 11.366], [5.19, 3.59, 10.247], [9.495, 9.501, 8.717], [7.973, 9.884, 5.176], [5.726, 4.216, 5.577], [7.394, 2.097, 5.444], [3.8, 10.243, 7.405], [2.657, 0.95, 11.532], [7.485, 3.846, 7.493], [7.374, 5.73, 9.4], [7.238, 3.66, 5.881], [0.405, 1.994, 6.66], [0.342, 2.508, 10.852], [5.999, 5.488, 11.878], [1.698, 5.361, 7.647], [1.545, 8.576, 16.158], [2.68, 9.256, 8.028], [2.576, 3.828, 9.924], [2.768, 0.448, 14.796], [8.681, 1.474, 10.171], [7.784, 0.582, 7.506], [1.443, 4.853, 6.116], [3.001, 4.612, 5.606], [3.617, 4.732, 12.059], [8.394, 4.509, 5.102], [8.338, 4.94, 8.351], [3.43, 1.327, 7.301], [1.965, 6.646, 8.586], [0.536, 7.417, 8.643], [6.853, 9.064, 11.244], [4.382, 4.26, 7.904], [9.318, 4.097, 9.345], [0.031, 8.687, 7.773], [7.431, 8.528, 7.349], [2.364, 9.695, 9.544], [5.395, 9.046, 12.018], [3.819, 1.59, 15.337], [0.649, 3.451, 6.024], [0.347, 5.81, 5.313], [6.959, 9.658, 9.72], [4.195, 2.248, 6.213], [9.213, 5.822, 5.628], [9.158, 5.789, 7.255], [5.101, 4.099, 11.763], [9.852, 1.128, 5.78], [3.788, 9.96, 14.001], [0.921, 4.86, 13.441], [8.248, 0.815, 5.953], [3.086, 7.684, 7.967], [8.273, 8.459, 5.933], [10.147, 2.132, 8.056], [4.034, 8.803, 12.876], [3.98, 3.407, 9.209], [3.798, 1.894, 8.773], [2.004, 10.024, 11.081], [4.066, 7.338, 13.713], [7.356, 7.555, 11.175], [9.174, 1.122, 20.632], [5.251, 9.959, 21.333], [7.344, 4.456, 14.15], [3.977, 2.816, 22.531], [5.45, 6.279, 21.02], [10.066, 0.75, 15.996], [9.508, 7.989, 20.102], [5.872, 4.298, 17.092], [7.324, 5.157, 18.058], [1.966, 6.743, 19.445], [6.165, 2.826, 18.684], [2.87, 7.842, 22.277], [10.027, 5.512, 13.948], [1.082, 4.492, 20.838], [5.344, 2.746, 20.99], [7.804, 1.079, 22.169], [0.412, 6.488, 20.82], [1.214, 3.276, 13.6], [9.568, 0.119, 18.544], [5.694, 8.001, 17.5], [2.63, 4.495, 22.14], [3.431, 9.796, 22.726], [8.754, 3.557, 20.291], [7.145, 7.029, 19.986], [0.012, 2.69, 21.097], [2.793, 3.782, 15.777], [6.049, 8.227, 21.822], [6.899, 6.067, 22.518], [3.836, 4.399, 20.495], [6.364, 4.465, 20.613], [1.644, 2.335, 16.441], [8.764, 9.6, 22.131], [1.176, 8.437, 21.368], [9.461, 7.344, 14.906], [0.742, 2.536, 19.062], [8.744, 9.891, 16.785], [7.996, 2.09, 18.787], [8.025, 7.701, 21.692], [4.728, 9.272, 18.781], [9.173, 2.749, 22.65], [1.519, 10.002, 18.894], [1.499, 2.825, 22.703], [1.6, 6.25, 22.581], [1.154, 0.833, 21.162], [1.43, 7.84, 14.708], [8.525, 6.596, 18.398], [7.248, 0.667, 17.29], [4.639, 6.35, 18.606], [10.261, 9.929, 20.569], [3.904, 7.869, 20.619], [4.644, 4.579, 15.077], [5.729, 0.737, 15.895], [6.188, 0.136, 22.908], [5.886, 5.993, 14.273], [0.005, 8.599, 16.648], [3.93, 3.849, 17.488], [7.642, 8.371, 17.684], [2.857, 8.56, 18.964], [3.044, 5.187, 18.756], [2.671, 7.859, 17.079], [7.936, 4.393, 22.016], [7.883, 9.926, 12.162], [6.467, 1.018, 20.604], [9.126, 6.398, 16.482], [10.099, 5.572, 19.064], [6.698, 2.832, 22.499], [9.329, 6.125, 22.028], [3.854, 1.02, 20.655], [4.055, 6.107, 22.539], [0.796, 1.043, 17.645], [2.729, 1.215, 22.301], [5.458, 9.296, 16.077], [9.189, 2.98, 17.538], [8.468, 5.319, 13.35], [1.623, 4.799, 17.269], [2.118, 10.146, 16.11], [6.302, 2.741, 15.943], [7.772, 6.802, 13.952], [2.121, 5.407, 14.452], [6.677, 2.769, 14.09], [5.922, 6.434, 16.187], [0.076, 4.06, 18.075], [6.859, 0.864, 14.28], [1.37, 1.981, 12.267], [8.119, 10.428, 13.723], [9.373, 0.967, 13.372], [9.362, 0.483, 11.531], [10.423, 0.915, 14.494], [2.614, 6.88, 14.279], [1.425, 0.814, 13.954]]}, "structure_after_r2SCAN": {"cell_angstrom": [10.5, 10.5, 28.0], "elements": "O O O Si O O O Si Si Si O O O O Si O O O O O O O O O O Si Si O O O Si Si O Si O O Si O O O Si Si Si O Si O O Si O O O O O O O O Si O Si O O Si Si O Si O Si Si O Si O O O Hf O O Hf O O Hf O O O Hf O O Hf Hf Hf O O Hf Hf O O O Hf Hf O O O O O O O Hf O Hf Hf Hf O O O O O O O Hf O O Hf O O Hf O Hf O O O Hf Hf O Hf O O O O O O O O Hf Hf O O Be O O O O O Ga O Ga O Ga Be O Ga Be Be O", "tags": "100111011010110110000010100110101110001000001010011100100010110000110111221221111112122221112211212222122111121212221111221121111111212112222121111111111111111111", "positions_angstrom": [[8.81, 9.488, 14.792], [8.244, 7.063, 5.092], [1.873, 1.411, 6.911], [2.578, 5.115, 10.978], [2.888, 8.917, 11.915], [2.638, 6.379, 10.014], [1.326, 9.439, 7.18], [7.562, 6.089, 10.978], [9.788, 2.585, 9.589], [7.905, 9.722, 8.387], [5.69, 3.092, 12.727], [9.821, 8.393, 6.37], [8.712, 5.382, 11.784], [1.27, 5.4, 11.86], [4.308, 3.884, 6.3], [0.521, 10.055, 11.401], [5.277, 3.636, 10.22], [9.495, 9.501, 8.717], [7.973, 9.884, 5.176], [5.726, 4.216, 5.577], [7.394, 2.097, 5.444], [3.8, 10.243, 7.405], [2.74, 1.04, 11.458], [7.485, 3.846, 7.493], [7.428, 5.796, 9.386], [7.238, 3.66, 5.881], [0.405, 1.994, 6.66], [0.38, 2.499, 10.822], [6.147, 5.628, 11.816], [1.698, 5.361, 7.647], [1.774, 8.801, 16.072], [2.68, 9.256, 8.028], [2.665, 3.832, 9.999], [3.003, 0.664, 14.722], [8.7, 1.53, 10.175], [7.784, 0.582, 7.506], [1.443, 4.853, 6.116], [3.001, 4.612, 5.606], [3.787, 4.866, 12.033], [8.394, 4.509, 5.102], [8.338, 4.94, 8.351], [3.43, 1.327, 7.301], [1.965, 6.646, 8.586], [0.536, 7.417, 8.643], [7.019, 9.181, 11.254], [4.382, 4.26, 7.904], [9.338, 4.124, 9.34], [0.031, 8.687, 7.773], [7.431, 8.528, 7.349], [2.384, 9.72, 9.535], [5.576, 9.143, 12.027], [4.064, 1.809, 15.24], [0.649, 3.451, 6.024], [0.347, 5.81, 5.313], [6.99, 9.74, 9.727], [4.195, 2.248, 6.213], [9.213, 5.822, 5.628], [9.158, 5.789, 7.255], [5.263, 4.227, 11.71], [9.852, 1.128, 5.78], [3.981, 10.152, 13.92], [1.072, 5.018, 13.408], [8.248, 0.815, 5.953], [3.086, 7.684, 7.967], [8.273, 8.459, 5.933], [10.147, 2.132, 8.056], [4.197, 8.957, 12.842], [4.037, 3.398, 9.218], [3.798, 1.894, 8.773], [2.095, 10.097, 11.068], [4.236, 7.509, 13.69], [7.555, 7.683, 11.137], [9.389, 1.441, 20.524], [5.465, 10.278, 21.225], [7.557, 4.694, 14.12], [4.191, 3.135, 22.423], [5.664, 6.598, 20.912], [10.312, 1.012, 15.936], [9.727, 8.3, 19.998], [6.099, 4.594, 16.976], [7.516, 5.495, 17.973], [2.196, 7.055, 19.362], [6.391, 3.134, 18.588], [3.084, 8.161, 22.169], [10.209, 5.714, 13.914], [1.297, 4.811, 20.73], [5.558, 3.065, 20.882], [8.018, 1.398, 22.061], [0.627, 6.807, 20.712], [1.337, 3.432, 13.537], [9.839, 0.371, 18.469], [5.945, 8.255, 17.405], [2.844, 4.814, 22.032], [3.645, 10.115, 22.618], [8.969, 3.875, 20.188], [7.36, 7.352, 19.884], [0.226, 3.009, 20.989], [3.044, 4.01, 15.698], [6.264, 8.546, 21.714], [7.113, 6.386, 22.41], [4.051, 4.718, 20.387], [6.579, 4.784, 20.506], [1.929, 2.56, 16.369], [8.978, 9.919, 22.023], [1.39, 8.756, 21.26], [9.691, 7.589, 14.813], [0.937, 2.835, 18.952], [8.997, 10.154, 16.721], [8.212, 2.392, 18.688], [8.24, 8.02, 21.584], [4.984, 9.566, 18.668], [9.387, 3.068, 22.542], [1.798, 10.296, 18.808], [1.714, 3.144, 22.595], [1.815, 6.569, 22.474], [1.368, 1.152, 21.054], [1.63, 8.042, 14.634], [8.758, 6.883, 18.309], [7.504, 0.936, 17.246], [4.839, 6.666, 18.521], [10.476, 10.248, 20.461], [4.118, 8.188, 20.511], [4.877, 4.814, 14.986], [5.974, 0.996, 15.861], [6.402, 0.455, 22.8], [6.097, 6.235, 14.168], [0.249, 8.863, 16.589], [4.164, 4.164, 17.402], [7.879, 8.647, 17.598], [3.117, 8.849, 18.835], [3.244, 5.495, 18.652], [2.91, 8.076, 16.978], [8.151, 4.712, 21.908], [8.047, 10.051, 12.163], [6.682, 1.337, 20.496], [9.362, 6.674, 16.399], [10.34, 5.868, 18.957], [6.912, 3.15, 22.391], [9.543, 6.444, 21.92], [4.068, 1.339, 20.547], [4.27, 6.426, 22.432], [1.051, 1.307, 17.569], [2.944, 1.534, 22.193], [5.707, 9.561, 15.992], [9.374, 3.295, 17.425], [8.661, 5.551, 13.31], [1.836, 5.054, 17.166], [2.368, 10.361, 16.036], [6.533, 2.998, 15.89], [7.986, 7.036, 13.87], [2.3, 5.58, 14.377], [6.918, 3.001, 14.04], [6.128, 6.698, 16.08], [0.275, 4.352, 17.953], [7.116, 1.101, 14.259], [1.502, 2.12, 12.207], [8.332, 10.633, 13.683], [9.591, 1.141, 13.321], [9.53, 0.599, 11.494], [10.648, 1.141, 14.431], [2.794, 7.054, 14.217], [1.646, 1.014, 13.905]]}, "run_times": ["melt and quench of 2 cells with the learned potential PET-MAD, 64 runs (162 atoms): 2,162 to 5,181 s each on 4 vCPUs (AMD EPYC, Intel Xeon).", "r²SCAN relaxation, 127 runs (162 atoms): 99 to 544 s each on 16 vCPUs (AMD EPYC, Intel Xeon).", "HSE06 single point, 4 runs (162 atoms): 390 to 727 s each on 16 vCPUs (AMD EPYC, Intel Xeon)."]}